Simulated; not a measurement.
{"formula": "Mg2NiIrO6", "space_group": "P2_1/c", "property": "magnetic ground state among collinear orders", "method": {"name": "r²SCAN+U (U = 2.4 eV on Ni)", "program": "dft", "known_error": "On oxides and halides with a U in our tests, it told rightly whether a magnet has a net moment or is an antiferromagnet in 158 of 184, missed measured ordered moments by 0.3 μB on average, and gave an order to 10 of 11 that really have none. Its competing phases and elements may have used any of our builds. Put on one zero, their energies agreed within 0.13 meV per atom in nine of ten, but about one magnetic run in fifty ended in another state."}, "notes": ["The moments are spins alone, and a site's is that within a sphere whose radius is about 0.4 of its atom's shortest bond. That holds only a third to three quarters of a 4d or 5d ion's spin.", "A label such as O1 counts that element's sites, in the structure's order.", "The values with spin–orbit coupling rest on a further run, with no atom moved and the spins started along c. All the others leave it out.", "The magnetic orders were compared without spin–orbit coupling, which is strong on Ir, and can change which is lowest."], "caution": "Some of these results are doubtful; see the notes after them.", "values": {"magnetic_order": "ferrimagnetic", "kind_of_order_is_decided_in_this_method": false, "net_moment_μB_per_formula_unit": 0.99, "magnetisation_T": 0.12, "site_moments_μB": {"Ni": -1.54, "Ir": 1.06, "O1": 0.2, "O2": 0.17, "O3": 0.1}, "with_spin_orbit": {"sizes_of_spin_moments_μB": {"Ni": 1.55, "Ir": 0.98, "O": 0.15}, "net_spin_moment_μB_per_formula_unit": 0.81}, "without_it_on_the_same_k_points": {"sizes_of_spin_moments_μB": {"Ni": 1.54, "Ir": 1.06, "O": 0.16}, "net_spin_moment_μB_per_formula_unit": 0.99}, "list_of_orders": [{"order": "the ground state's order (spins opposed in all of the Ir–Ni pairs at 3.67 Å, all at 3.75 Å and none of the Ni–Ni pairs at 5.09 Å)", "energy_meV_per_magnetic_atom": -119}, {"order": "spins opposed in all of the Ir–Ni pairs at 3.67 Å, half at 3.75 Å and none of the Ni–Ni pairs at 5.09 Å", "energy_meV_per_magnetic_atom": -116}, {"order": "spins opposed in half of the Ir–Ni pairs at 3.67 Å, all at 3.75 Å and all of the Ni–Ni pairs at 5.09 Å", "energy_meV_per_magnetic_atom": -109}, {"order": "parallel spins", "energy_meV_per_magnetic_atom": 0}]}, "structure": {"cell": {"a": 5.039, "b": 5.267, "c": 8.996, "beta": 123.69}, "sites": [["Mg", "4e", 0.2264, 0.063, 0.7405], ["Ni", "2a", 0, 0, 0], ["Ir", "2d", 0.5, 0, 0.5], ["O", "4e", 0.1236, 0.1808, 0.438], ["O", "4e", 0.2424, 0.6958, 0.4171], ["O", "4e", 0.3976, 0.0736, 0.2602]], "relaxed_in": "r²SCAN+U (U = 2.4 eV on Ni)", "starting_structure": "a calculated one from the Materials Project"}, "ground_state": {"method": "r²SCAN+U", "program": "dft", "energy_above_hull_meV_per_atom": 61}, "notes_on_the_results": {"notes": ["By their coarse meshes of k-points, the list's energies can be several meV off.", "The magnetic order is undecided, since the lowest states are too close to rank with confidence. One of them has opposed spins and no net moment, and the values are for another. Spins are opposed in all of the Ir–Ni pairs at 3.64 Å and in all at 3.74 Å.", "This is the lowest state found from 20 collinear starts. The list's distances and energies, per Ni or Ir atom, are from rougher runs with fewer k-points, on the structure relaxed from parallel spins. With the two compared states relaxed and with the full k-points, this state lies 128 meV per Ni or Ir atom below parallel spins. The gap depends on the order: in r²SCAN+U and on the same k-points, another state, with opposed spins and no net moment, has a gap of 0.37 eV. The list leaves out further states, from −109 up.", "The electrons with a U may settle in several states, and this is the lowest that a search found in this cell.", "It is a half-metal, with its gap in the majority spin.", "The crystal comes out as a metal with its U, which suits insulators: a U favours moments, and an order of charges or orbitals that would open a gap can be missed."]}}